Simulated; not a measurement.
{"material": "monolayer HfSe₂ on Pb(111)", "family": "contacts to monolayer semiconductors", "design": {"channel": "HfSe2", "contact": "Pb", "face": null}, "system": "monolayer HfSe₂ on Pb(111)", "channel": "HfSe₂", "contact": "Pb", "contact_structure": "fcc", "contact_face": "(111)", "method": "One unstrained sheet on a slab of the contact, relaxed in r²SCAN+rVV10 by our DFT code, with 0.1 eV of Gaussian smearing, from a structure that the learned potential PET-MAD had chosen and relaxed. The free sheet's HSE06 band edges, with spin–orbit shifts from r²SCAN in VASP, are placed by the electrostatic potential at the sheet's innermost atoms. The values are the cells' weighted mean.", "check_against_measurements": {"summary": "Against published spectra of 18 monolayers on clean conductors (such as those of Bruix et al.), hole barriers were 0.20 eV off (root mean square, and 0.64 at worst), and the change from one channel to another 0.13 eV off, while three monolayer transistors' electron barriers (Xing et al. and Liu et al.) were 0.16 to 0.63 eV under the calculated ones. The change from one contact to another is much less sure: in those spectra it was 0.23 eV off, no better than predicting no change (0.20), and in devices, mostly of thicker flakes that were calculated as one sheet, it was 0.34 eV off against 0.42, a gain that rests on one laboratory's series, with only 5 of 14 large calculated changes measured at half their size or more. One more measured contact gave no result, as its relaxation didn't settle. A later comparison, with one spectrum each of MoSSe, WSSe, PtTe₂, phosphorene, arsenene and PbI₂ (such as that of Sakano et al.), was worse: their hole barriers were 0.38 eV off (0.73 for phosphorene), and a change of channel 0.41 eV, against 0.73 for predicting none. Beyond those, only the dichalcogenides of Mo and W, PtSe₂, InSe and GaSe were compared. The other properties, the metallic compounds and most of the other contacts weren't.", "properties": {"electron barrier": {"bar": "missed, with an error of 0.23 eV in a change of contact in spectra, against 0.20 for predicting no change, though it met the bar in devices and, over all the spectra, for a change of channel", "least_change_taken_as_resolved": "0.45 eV"}, "hole barrier": {"bar": "missed, with an error of 0.23 eV in a change of contact in spectra, against 0.20 for predicting no change, though it met the bar in devices and, over all the spectra, for a change of channel", "least_change_taken_as_resolved": "0.45 eV"}}, "failed": {"a barrier's change between two contacts, against spectra": "an error in a change of 0.23 eV, against a bar of 0.40 and 0.20 for predicting no change, though it beat that against devices"}}, "limits": "This is an ideal, clean and static contact to an undoped sheet, unlike a metal that is evaporated straight onto one. The free sheet's edges are moved rigidly, which leaves out the contact's screening of the gap and the mixing of their states. Barriers read from transistors can be far lower. Only pure Fe, Co and Ni have spin, and no charge density wave is looked for, though a contact's free top layer can relax into one. The sheet can shift one thin slab's work function by up to about 0.3 eV.", "definitions": "The electron barrier is the sheet's conduction edge less the Fermi level, and the hole barrier the Fermi level less its valence edge. The spacing is between the two facing planes of atoms. The work of separation parts the two without letting either relax.", "free_sheet": {"structure": "1T", "lattice_A": [3.754, 3.754], "ionisation_energy_eV": 5.908, "electron_affinity_eV": 4.772}, "values": {"electron_barrier_eV": 0.2, "hole_barrier_eV": 0.936, "work_function_of_slab_underside_eV": 3.858, "vacuum_level_change_on_adding_sheet_eV": 1.037, "rigid_work_of_separation_J_per_m2": 0.45, "spacing_between_outer_planes_A": 3.216}, "cells": [{"contact_thickness": "4 planes", "contact_strains": [0.042, -0.0354], "area_A2": 170.91, "weight": 0.5, "values": {"electron_barrier_eV": 0.21, "hole_barrier_eV": 0.926, "work_function_of_slab_underside_eV": 4.003, "vacuum_level_change_on_adding_sheet_eV": 0.923, "rigid_work_of_separation_J_per_m2": 0.397, "spacing_between_outer_planes_A": 3.288}, "largest_force_eV_per_A": 0.014, "structure_from_learned_potential": {"cell_A": [[-11.263, -6.503, 0.0], [3.754, -13.006, 0.0], [0.0, 0.0, 28.966]], "symbols": ["Hf", "Se", "Se", "Hf", "Se", "Se", "Hf", "Se", "Se", "Hf", "Se", "Se", "Hf", "Se", "Se", "Hf", "Se", "Se", "Hf", "Se", "Se", "Hf", "Se", "Se", "Hf", "Se", "Se", "Hf", "Se", "Se", "Hf", "Se", "Se", "Hf", "Se", "Se", "Hf", "Se", "Se", "Hf", "Se", "Se", "Pb", "Pb", "Pb", "Pb", "Pb", "Pb", "Pb", "Pb", "Pb", "Pb", "Pb", "Pb", "Pb", "Pb", "Pb", "Pb", "Pb", "Pb", "Pb", "Pb", "Pb", "Pb", "Pb", "Pb", "Pb", "Pb", "Pb", "Pb", "Pb", "Pb", "Pb", "Pb", "Pb", "Pb", "Pb", "Pb", "Pb", "Pb", "Pb", "Pb", "Pb", "Pb", "Pb", "Pb", "Pb", "Pb", "Pb", "Pb", "Pb", "Pb", "Pb", "Pb", "Pb", "Pb", "Pb", "Pb", "Pb", "Pb", "Pb", "Pb", "Pb", "Pb", "Pb", "Pb"], "positions_A": [[-8.248, -31.963, 20.413], [-8.245, -29.795, 21.962], [-6.371, -30.874, 18.836], [-10.126, -28.706, 20.43], [-10.128, -26.533, 21.964], [-8.255, -27.625, 18.849], [-12.007, -25.451, 20.419], [-12.005, -23.281, 21.958], [-10.133, -24.378, 18.834], [-6.37, -28.709, 20.417], [-6.375, -26.54, 21.96], [-4.498, -27.623, 18.832], [-8.252, -25.452, 20.415], [-8.254, -23.285, 21.957], [-6.376, -24.375, 18.832], [-10.129, -22.204, 20.406], [-10.124, -20.038, 21.955], [-8.252, -21.121, 18.825], [-2.62, -28.708, 20.406], [-2.622, -26.544, 21.958], [-0.74, -27.62, 18.83], [-4.501, -25.457, 20.416], [-4.505, -23.289, 21.961], [-2.619, -24.373, 18.847], [-6.38, -22.204, 20.41], [-6.373, -20.036, 21.956], [-4.497, -21.124, 18.842], [-8.248, -18.955, 20.409], [-8.245, -16.788, 21.956], [-6.372, -17.872, 18.826], [-0.745, -25.46, 20.42], [-0.744, -23.29, 21.966], [1.138, -24.369, 18.85], [-2.625, -22.203, 20.425], [-2.622, -20.031, 21.963], [-0.747, -21.125, 18.854], [-4.498, -18.949, 20.413], [-4.497, -16.781, 21.955], [-2.62, -17.869, 18.833], [-2.62, -15.7, 20.412], [-2.617, -13.534, 21.959], [-0.742, -14.619, 18.828], [-7.625, -7.275, 15.581], [-5.044, -4.824, 15.584], [-2.469, -2.391, 15.562], [0.123, 0.033, 15.577], [-6.698, -10.518, 15.583], [-4.096, -8.075, 15.609], [-1.536, -5.644, 15.566], [1.051, -3.207, 15.552], [-5.759, -13.766, 15.554], [-3.18, -11.327, 15.6], [-0.592, -8.902, 15.592], [1.977, -6.462, 15.569], [-4.799, -17.024, 15.554], [-2.222, -14.57, 15.581], [0.354, -12.15, 15.583], [2.927, -9.727, 15.552], [-9.23, -5.961, 12.807], [-2.894, -16.528, 12.807], [-0.313, -14.09, 12.807], [2.268, -11.651, 12.807], [-8.291, -9.212, 12.807], [-5.71, -6.774, 12.807], [-3.129, -4.335, 12.807], [-0.548, -1.897, 12.807], [-7.352, -12.464, 12.807], [-4.771, -10.025, 12.807], [-2.19, -7.587, 12.807], [0.391, -5.148, 12.807], [-6.414, -15.715, 12.807], [-3.833, -13.277, 12.807], [-1.252, -10.838, 12.807], [1.33, -8.4, 12.807], [-6.961, -17.612, 9.744], [-4.38, -15.174, 9.744], [-1.799, -12.735, 9.744], [0.782, -10.296, 9.744], [-9.777, -7.858, 9.744], [-7.196, -5.419, 9.744], [-4.615, -2.98, 9.744], [1.721, -13.548, 9.744], [-8.839, -11.109, 9.744], [-6.257, -8.671, 9.744], [-3.676, -6.232, 9.744], [-1.095, -3.793, 9.744], [-7.9, -14.361, 9.744], [-5.319, -11.922, 9.744], [-2.738, -9.483, 9.744], [-0.156, -7.045, 9.744], [2.816, -9.754, 7.0], [-5.866, -13.819, 7.0], [-3.285, -11.38, 7.0], [-0.704, -8.942, 7.0], [0.0, 0.0, 7.0], [-4.928, -17.07, 7.0], [-2.346, -14.632, 7.0], [0.235, -12.193, 7.0], [0.939, -3.252, 7.0], [-7.744, -7.316, 7.0], [-5.162, -4.877, 7.0], [-2.581, -2.439, 7.0], [1.877, -6.503, 7.0], [-6.805, -10.567, 7.0], [-4.224, -8.129, 7.0], [-1.643, -5.69, 7.0]]}, "structure_after_dft": {"cell_A": [[-11.263, -6.503, 0.0], [3.754, -13.006, 0.0], [0.0, 0.0, 28.966]], "symbols": ["Hf", "Se", "Se", "Hf", "Se", "Se", "Hf", "Se", "Se", "Hf", "Se", "Se", "Hf", "Se", "Se", "Hf", "Se", "Se", "Hf", "Se", "Se", "Hf", "Se", "Se", "Hf", "Se", "Se", "Hf", "Se", "Se", "Hf", "Se", "Se", "Hf", "Se", "Se", "Hf", "Se", "Se", "Hf", "Se", "Se", "Pb", "Pb", "Pb", "Pb", "Pb", "Pb", "Pb", "Pb", "Pb", "Pb", "Pb", "Pb", "Pb", "Pb", "Pb", "Pb", "Pb", "Pb", "Pb", "Pb", "Pb", "Pb", "Pb", "Pb", "Pb", "Pb", "Pb", "Pb", "Pb", "Pb", "Pb", "Pb", "Pb", "Pb", "Pb", "Pb", "Pb", "Pb", "Pb", "Pb", "Pb", "Pb", "Pb", "Pb", "Pb", "Pb", "Pb", "Pb", "Pb", "Pb", "Pb", "Pb", "Pb", "Pb", "Pb", "Pb", "Pb", "Pb", "Pb", "Pb", "Pb", "Pb", "Pb", "Pb"], "positions_A": [[-8.247, -31.961, 20.41], [-8.242, -29.796, 21.965], [-6.373, -30.87, 18.825], [-10.128, -28.708, 20.431], [-10.126, -26.531, 21.964], [-8.258, -27.628, 18.84], [-12.003, -25.452, 20.413], [-12.001, -23.279, 21.948], [-10.134, -24.377, 18.82], [-6.373, -28.704, 20.411], [-6.374, -26.538, 21.957], [-4.5, -27.623, 18.822], [-8.251, -25.451, 20.406], [-8.253, -23.282, 21.946], [-6.377, -24.379, 18.82], [-10.126, -22.202, 20.389], [-10.119, -20.04, 21.946], [-8.246, -21.121, 18.808], [-2.619, -28.705, 20.397], [-2.623, -26.546, 21.955], [-0.741, -27.616, 18.82], [-4.499, -25.454, 20.406], [-4.507, -23.291, 21.957], [-2.617, -24.372, 18.838], [-6.376, -22.203, 20.396], [-6.375, -20.038, 21.944], [-4.488, -21.126, 18.827], [-8.25, -18.951, 20.394], [-8.244, -16.789, 21.948], [-6.368, -17.868, 18.813], [-0.742, -25.459, 20.418], [-0.744, -23.293, 21.971], [1.136, -24.366, 18.846], [-2.623, -22.206, 20.425], [-2.623, -20.031, 21.959], [-0.743, -21.126, 18.85], [-4.497, -18.951, 20.402], [-4.494, -16.783, 21.944], [-2.617, -17.87, 18.821], [-2.616, -15.701, 20.397], [-2.614, -13.54, 21.955], [-0.742, -14.609, 18.815], [-7.655, -7.28, 15.545], [-5.065, -4.835, 15.536], [-2.492, -2.402, 15.537], [0.089, 0.027, 15.535], [-6.72, -10.523, 15.546], [-4.129, -8.089, 15.55], [-1.553, -5.655, 15.54], [1.019, -3.215, 15.542], [-5.775, -13.771, 15.528], [-3.191, -11.336, 15.549], [-0.61, -8.912, 15.544], [1.96, -6.466, 15.526], [-4.828, -17.032, 15.524], [-2.249, -14.583, 15.534], [0.33, -12.162, 15.545], [2.91, -9.726, 15.528], [-9.23, -5.961, 12.776], [-2.894, -16.528, 12.776], [-0.313, -14.09, 12.776], [2.268, -11.651, 12.776], [-8.291, -9.212, 12.776], [-5.71, -6.774, 12.776], [-3.129, -4.335, 12.776], [-0.548, -1.897, 12.776], [-7.352, -12.464, 12.776], [-4.771, -10.025, 12.776], [-2.19, -7.587, 12.776], [0.391, -5.148, 12.776], [-6.414, -15.715, 12.776], [-3.833, -13.277, 12.776], [-1.252, -10.838, 12.776], [1.33, -8.4, 12.776], [-6.961, -17.612, 9.786], [-4.38, -15.174, 9.786], [-1.799, -12.735, 9.786], [0.782, -10.296, 9.786], [-9.777, -7.858, 9.786], [-7.196, -5.419, 9.786], [-4.615, -2.98, 9.786], [1.721, -13.548, 9.786], [-8.839, -11.109, 9.786], [-6.257, -8.671, 9.786], [-3.676, -6.232, 9.786], [-1.095, -3.793, 9.786], [-7.9, -14.361, 9.786], [-5.319, -11.922, 9.786], [-2.738, -9.483, 9.786], [-0.156, -7.045, 9.786], [2.816, -9.754, 7.051], [-5.866, -13.819, 7.051], [-3.285, -11.38, 7.051], [-0.704, -8.942, 7.051], [0.0, 0.0, 7.051], [-4.928, -17.07, 7.051], [-2.346, -14.632, 7.051], [0.235, -12.193, 7.051], [0.939, -3.252, 7.051], [-7.744, -7.316, 7.051], [-5.162, -4.877, 7.051], [-2.581, -2.439, 7.051], [1.877, -6.503, 7.051], [-6.805, -10.567, 7.051], [-4.224, -8.129, 7.051], [-1.643, -5.69, 7.051]]}}, {"contact_thickness": "5 planes", "contact_strains": [0.042, -0.0354], "area_A2": 170.91, "weight": 0.5, "values": {"electron_barrier_eV": 0.19, "hole_barrier_eV": 0.946, "work_function_of_slab_underside_eV": 3.713, "vacuum_level_change_on_adding_sheet_eV": 1.151, "rigid_work_of_separation_J_per_m2": 0.503, "spacing_between_outer_planes_A": 3.143}, "largest_force_eV_per_A": 0.012, "structure_from_learned_potential": {"cell_A": [[-11.263, -6.503, 0.0], [3.754, -13.006, 0.0], [0.0, 0.0, 31.773]], "symbols": ["Hf", "Se", "Se", "Hf", "Se", "Se", "Hf", "Se", "Se", "Hf", "Se", "Se", "Hf", "Se", "Se", "Hf", "Se", "Se", "Hf", "Se", "Se", "Hf", "Se", "Se", "Hf", "Se", "Se", "Hf", "Se", "Se", "Hf", "Se", "Se", "Hf", "Se", "Se", "Hf", "Se", "Se", "Hf", "Se", "Se", "Pb", "Pb", "Pb", "Pb", "Pb", "Pb", "Pb", "Pb", "Pb", "Pb", "Pb", "Pb", "Pb", "Pb", "Pb", "Pb", "Pb", "Pb", "Pb", "Pb", "Pb", "Pb", "Pb", "Pb", "Pb", "Pb", "Pb", "Pb", "Pb", "Pb", "Pb", "Pb", "Pb", "Pb", "Pb", "Pb", "Pb", "Pb", "Pb", "Pb", "Pb", "Pb", "Pb", "Pb", "Pb", "Pb", "Pb", "Pb", "Pb", "Pb", "Pb", "Pb", "Pb", "Pb", "Pb", "Pb", "Pb", "Pb", "Pb", "Pb", "Pb", "Pb", "Pb", "Pb", "Pb", "Pb", "Pb", "Pb", "Pb", "Pb", "Pb", "Pb", "Pb", "Pb", "Pb", "Pb", "Pb", "Pb", "Pb", "Pb"], "positions_A": [[-8.249, -31.964, 23.218], [-8.242, -29.797, 24.768], [-6.373, -30.877, 21.636], [-10.124, -28.706, 23.241], [-10.124, -26.529, 24.768], [-8.255, -27.63, 21.649], [-12.004, -25.446, 23.223], [-12.002, -23.276, 24.758], [-10.131, -24.378, 21.629], [-6.368, -28.711, 23.221], [-6.376, -26.54, 24.76], [-4.499, -27.626, 21.631], [-8.249, -25.451, 23.213], [-8.253, -23.283, 24.752], [-6.374, -24.376, 21.626], [-10.128, -22.203, 23.202], [-10.122, -20.04, 24.755], [-8.25, -21.12, 21.618], [-2.62, -28.708, 23.21], [-2.626, -26.544, 24.761], [-0.743, -27.616, 21.632], [-4.502, -25.456, 23.216], [-4.506, -23.289, 24.76], [-2.619, -24.369, 21.648], [-6.378, -22.203, 23.206], [-6.372, -20.038, 24.755], [-4.491, -21.12, 21.64], [-8.247, -18.957, 23.21], [-8.244, -16.791, 24.757], [-6.369, -17.872, 21.625], [-0.748, -25.459, 23.227], [-0.745, -23.289, 24.773], [1.134, -24.367, 21.654], [-2.624, -22.2, 23.231], [-2.619, -20.027, 24.766], [-0.741, -21.123, 21.658], [-4.496, -18.947, 23.217], [-4.497, -16.779, 24.758], [-2.617, -17.866, 21.634], [-2.622, -15.698, 23.215], [-2.618, -13.533, 24.763], [-0.746, -14.615, 21.625], [-7.596, -7.277, 18.435], [-5.02, -4.821, 18.434], [-2.432, -2.374, 18.412], [0.165, 0.046, 18.429], [-6.658, -10.524, 18.442], [-4.074, -8.072, 18.47], [-1.512, -5.629, 18.415], [1.086, -3.203, 18.398], [-5.708, -13.762, 18.4], [-3.131, -11.319, 18.465], [-0.561, -8.879, 18.451], [2.016, -6.453, 18.416], [-4.76, -17.018, 18.397], [-2.175, -14.562, 18.434], [0.4, -12.128, 18.442], [2.963, -9.712, 18.394], [-9.23, -5.961, 15.632], [-2.894, -16.528, 15.632], [-0.313, -14.09, 15.632], [2.268, -11.651, 15.632], [-8.291, -9.212, 15.632], [-5.71, -6.774, 15.632], [-3.129, -4.335, 15.632], [-0.548, -1.897, 15.632], [-7.352, -12.464, 15.632], [-4.771, -10.025, 15.632], [-2.19, -7.587, 15.632], [0.391, -5.148, 15.632], [-6.414, -15.715, 15.632], [-3.833, -13.277, 15.632], [-1.252, -10.838, 15.632], [1.33, -8.4, 15.632], [-6.961, -17.612, 12.724], [-4.38, -15.174, 12.724], [-1.799, -12.735, 12.724], [0.782, -10.296, 12.724], [-9.777, -7.858, 12.724], [-7.196, -5.419, 12.724], [-4.615, -2.98, 12.724], [1.721, -13.548, 12.724], [-8.839, -11.109, 12.724], [-6.257, -8.671, 12.724], [-3.676, -6.232, 12.724], [-1.095, -3.793, 12.724], [-7.9, -14.361, 12.724], [-5.319, -11.922, 12.724], [-2.738, -9.483, 12.724], [-0.156, -7.045, 12.724], [2.816, -9.754, 9.759], [-5.866, -13.819, 9.759], [-3.285, -11.38, 9.759], [-0.704, -8.942, 9.759], [0.0, 0.0, 9.759], [-4.928, -17.07, 9.759], [-2.346, -14.632, 9.759], [0.235, -12.193, 9.759], [0.939, -3.252, 9.759], [-7.744, -7.316, 9.759], [-5.162, -4.877, 9.759], [-2.581, -2.439, 9.759], [1.877, -6.503, 9.759], [-6.805, -10.567, 9.759], [-4.224, -8.129, 9.759], [-1.643, -5.69, 9.759], [1.33, -8.4, 7.0], [-7.352, -12.464, 7.0], [-4.771, -10.025, 7.0], [-2.19, -7.587, 7.0], [2.268, -11.651, 7.0], [-6.414, -15.715, 7.0], [-3.833, -13.277, 7.0], [-1.252, -10.838, 7.0], [-0.548, -1.897, 7.0], [-9.23, -5.961, 7.0], [-2.894, -16.528, 7.0], [-0.313, -14.09, 7.0], [0.391, -5.148, 7.0], [-8.291, -9.212, 7.0], [-5.71, -6.774, 7.0], [-3.129, -4.335, 7.0]]}, "structure_after_dft": {"cell_A": [[-11.263, -6.503, 0.0], [3.754, -13.006, 0.0], [0.0, 0.0, 31.773]], "symbols": ["Hf", "Se", "Se", "Hf", "Se", "Se", "Hf", "Se", "Se", "Hf", "Se", "Se", "Hf", "Se", "Se", "Hf", "Se", "Se", "Hf", "Se", "Se", "Hf", "Se", "Se", "Hf", "Se", "Se", "Hf", "Se", "Se", "Hf", "Se", "Se", "Hf", "Se", "Se", "Hf", "Se", "Se", "Hf", "Se", "Se", "Pb", "Pb", "Pb", "Pb", "Pb", "Pb", "Pb", "Pb", "Pb", "Pb", "Pb", "Pb", "Pb", "Pb", "Pb", "Pb", "Pb", "Pb", "Pb", "Pb", "Pb", "Pb", "Pb", "Pb", "Pb", "Pb", "Pb", "Pb", "Pb", "Pb", "Pb", "Pb", "Pb", "Pb", "Pb", "Pb", "Pb", "Pb", "Pb", "Pb", "Pb", "Pb", "Pb", "Pb", "Pb", "Pb", "Pb", "Pb", "Pb", "Pb", "Pb", "Pb", "Pb", "Pb", "Pb", "Pb", "Pb", "Pb", "Pb", "Pb", "Pb", "Pb", "Pb", "Pb", "Pb", "Pb", "Pb", "Pb", "Pb", "Pb", "Pb", "Pb", "Pb", "Pb", "Pb", "Pb", "Pb", "Pb", "Pb", "Pb"], "positions_A": [[-8.242, -31.963, 23.094], [-8.236, -29.796, 24.648], [-6.374, -30.865, 21.497], [-10.124, -28.706, 23.13], [-10.125, -26.523, 24.648], [-8.261, -27.627, 21.523], [-12.006, -25.448, 23.102], [-12.0, -23.27, 24.624], [-10.136, -24.38, 21.493], [-6.368, -28.703, 23.096], [-6.374, -26.534, 24.636], [-4.501, -27.621, 21.493], [-8.251, -25.447, 23.09], [-8.254, -23.275, 24.622], [-6.376, -24.381, 21.49], [-10.125, -22.201, 23.063], [-10.114, -20.039, 24.62], [-8.246, -21.12, 21.471], [-2.618, -28.706, 23.075], [-2.624, -26.546, 24.632], [-0.74, -27.612, 21.49], [-4.5, -25.455, 23.088], [-4.512, -23.289, 24.635], [-2.613, -24.369, 21.518], [-6.379, -22.204, 23.071], [-6.375, -20.037, 24.618], [-4.484, -21.128, 21.502], [-8.247, -18.952, 23.068], [-8.241, -16.79, 24.622], [-6.366, -17.867, 21.479], [-0.74, -25.462, 23.105], [-0.745, -23.293, 24.656], [1.137, -24.359, 21.529], [-2.624, -22.206, 23.116], [-2.626, -20.026, 24.64], [-0.74, -21.126, 21.538], [-4.499, -18.949, 23.082], [-4.494, -16.78, 24.619], [-2.616, -17.872, 21.494], [-2.616, -15.701, 23.075], [-2.611, -13.539, 24.634], [-0.743, -14.605, 21.483], [-7.665, -7.27, 18.364], [-5.079, -4.826, 18.357], [-2.486, -2.391, 18.354], [0.088, 0.048, 18.35], [-6.721, -10.521, 18.363], [-4.14, -8.078, 18.375], [-1.56, -5.641, 18.362], [1.018, -3.205, 18.354], [-5.771, -13.768, 18.345], [-3.191, -11.33, 18.371], [-0.618, -8.896, 18.368], [1.955, -6.453, 18.347], [-4.837, -17.02, 18.34], [-2.247, -14.578, 18.351], [0.331, -12.148, 18.364], [2.901, -9.703, 18.344], [-9.23, -5.961, 15.63], [-2.894, -16.528, 15.63], [-0.313, -14.09, 15.63], [2.268, -11.651, 15.63], [-8.291, -9.212, 15.63], [-5.71, -6.774, 15.63], [-3.129, -4.335, 15.63], [-0.548, -1.897, 15.63], [-7.352, -12.464, 15.63], [-4.771, -10.025, 15.63], [-2.19, -7.587, 15.63], [0.391, -5.148, 15.63], [-6.414, -15.715, 15.63], [-3.833, -13.277, 15.63], [-1.252, -10.838, 15.63], [1.33, -8.4, 15.63], [-6.961, -17.612, 12.797], [-4.38, -15.174, 12.797], [-1.799, -12.735, 12.797], [0.782, -10.296, 12.797], [-9.777, -7.858, 12.797], [-7.196, -5.419, 12.797], [-4.615, -2.98, 12.797], [1.721, -13.548, 12.797], [-8.839, -11.109, 12.797], [-6.257, -8.671, 12.797], [-3.676, -6.232, 12.797], [-1.095, -3.793, 12.797], [-7.9, -14.361, 12.797], [-5.319, -11.922, 12.797], [-2.738, -9.483, 12.797], [-0.156, -7.045, 12.797], [2.816, -9.754, 9.891], [-5.866, -13.819, 9.891], [-3.285, -11.38, 9.891], [-0.704, -8.942, 9.891], [0.0, 0.0, 9.891], [-4.928, -17.07, 9.891], [-2.346, -14.632, 9.891], [0.235, -12.193, 9.891], [0.939, -3.252, 9.891], [-7.744, -7.316, 9.891], [-5.162, -4.877, 9.891], [-2.581, -2.439, 9.891], [1.877, -6.503, 9.891], [-6.805, -10.567, 9.891], [-4.224, -8.129, 9.891], [-1.643, -5.69, 9.891], [1.33, -8.4, 7.212], [-7.352, -12.464, 7.212], [-4.771, -10.025, 7.212], [-2.19, -7.587, 7.212], [2.268, -11.651, 7.212], [-6.414, -15.715, 7.212], [-3.833, -13.277, 7.212], [-1.252, -10.838, 7.212], [-0.548, -1.897, 7.212], [-9.23, -5.961, 7.212], [-2.894, -16.528, 7.212], [-0.313, -14.09, 7.212], [0.391, -5.148, 7.212], [-8.291, -9.212, 7.212], [-5.71, -6.774, 7.212], [-3.129, -4.335, 7.212]]}}], "notes_on_the_results": {"notes": ["in the slab's own method the sheet's conduction edge lies at +0.03 eV from the Fermi level, so with 0.1 eV of smearing electrons enter that band and hold the Fermi level there; the electron barrier uses HSE06's edge with its spin–orbit shift, which lies at +0.17 eV from that one"]}, "run_times": ["starting structure from the learned potential PET-MAD, 2 runs (106 to 122 atoms): 37 to 42 s each on 16 vCPUs (AMD EPYC).", "r²SCAN+rVV10 relaxation in our DFT code, 2 runs (106 to 122 atoms): 609 to 950 s each on 60 vCPUs (AMD EPYC, Intel Xeon).", "r²SCAN+rVV10 single point in our DFT code, 2 runs (106 to 122 atoms): 140 to 210 s each on 60 vCPUs (AMD EPYC).", "r²SCAN+rVV10 single points on the whole and its two parts in our DFT code, 2 runs (106 to 122 atoms): 372 to 381 s each on 60 vCPUs (AMD EPYC)."]}